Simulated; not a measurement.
{"formula": "YOF", "space_group": "Pnma", "property": "band gap", "method": {"name": "HSE06, without phonons or spin–orbit coupling, but for the values that name the coupling", "program": "dft"}, "notes": ["HSE06's band edges were sought on its k-mesh, at points where the ground state's bands lie at or near their edges, and where its own levels pointed to a narrower gap. So a place that symmetry doesn't fix is usually taken from those bands, and is only rough.", "Coordinates of k are in the reciprocal axes of the conventional cell."], "structure": {"cell": {"a": 7.617, "b": 3.798, "c": 5.41}, "sites": [["Y", "4c", 0.128, 0.25, 0.2118], ["O", "4c", 0.3605, 0.25, 0.4831], ["F", "4c", 0.3939, 0.25, 0.9834]], "relaxed_in": "r²SCAN", "starting_structure": "a calculated one from the Open Quantum Materials Database"}, "values": {"band_gap_eV": 7.2, "gap_type": "indirect", "valence_top_at": "near k = (0, 0, 0.13)", "conduction_bottom_at": "near k = (0, 0.46, 0)", "least_direct_gap_eV": 7.25, "least_direct_gap_at": "Γ", "band_gap_with_spin_orbit_eV": 7.2}, "measured": ["Measured on YOF (R-3m): band gap 7.2 eV (powder)."], "ground_state": {"method": "r²SCAN", "program": "dft", "energy_above_hull_meV_per_atom": 13, "band_gap_eV": 6.01, "magnetic_order": "none"}, "notes_on_the_results": {"notes": ["Spin–orbit coupling doesn't change the gap in r²SCAN on this structure, and so is taken not to change HSE06's.", "The remaining notes are on the crystal's structure and ground state.", "The crystal lies 13 meV per atom above another structure of this formula, a measured one (COD 2106385) in space group R-3m."], "on_the_method": {"known_error": "In our tests on 19 crystals other than halides to which it gave over 6 eV, HSE06 missed the measured gap, mostly an edge of absorption, by 0.65 eV on average, and was usually too narrow."}}, "run_times": {"this_property": ["HSE06 single point with band energies (12 atoms, 32 k-points, bands at 4 k-points): 12 s on 16 vCPUs (AMD EPYC).", "r²SCAN+SOC single point with band energies (12 atoms, 60 k-points, with a search for the band edges over many further k-points): 8 s on 16 vCPUs (AMD EPYC).", "Together these used 5.3 vCPU-minutes.", "Of these, the runs added for a study of the band edges with spin–orbit coupling (methods run: r²SCAN+SOC) used 2.1 vCPU-minutes.", "A calculation may also rest on runs that weren't added for it."]}}